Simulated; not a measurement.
{"formula": "Hf3CuSi3", "space_group": "C2/m", "property": "Bader charges", "method": {"name": "r²SCAN, with Bader's analysis of the density", "program": "our DFT code", "known_error": "In our tests on over 100 crystals, our DFT code's and VASP's mean charges of an element differed by 0.01 e in the median, and by about 0.3 e at most, in perchlorates, where our DFT code's match a calculation with all the electrons."}, "notes": ["Sites are numbered by element in the order of the structure's list, and are given only where an element's atoms differ by 0.05 e or more.", "A Bader charge is not an oxidation state: in a salt it's usually smaller, and in an alloy it also counts how the atoms share the space.", "Our own script averages the atoms' charges, and gives any maximum of the density on a bond between two like atoms of a non-metal or metalloid to those atoms.", "Electrons between the atoms, as in an electride, count as an atom's unless the density has a maximum there.", "The values leave out spin–orbit coupling."], "values": {"mean_charges_e": {"Hf": 1.4, "Cu": -0.71, "Si": -1.16}, "charges_of_unlike_sites_e": {"Hf1": 1.45, "Hf2": 1.37, "Hf3": 1.38, "Si1": -0.75, "Si2": -1.4, "Si3": -1.33}, "mean_basin_volumes_Å3": {"Hf": 14.5, "Cu": 13.9, "Si": 18.4}}, "structure": {"cell": {"a": 9.855, "b": 3.778, "c": 12.872, "beta": 109.85}, "sites": [["Hf", "4i", 0.0146, 0, 0.3762], ["Hf", "4i", 0.1109, 0, 0.9228], ["Hf", "4i", 0.2479, 0, 0.2268], ["Cu", "4i", 0.268, 0, 0.6081], ["Si", "4i", 0.3677, 0, 0.4558], ["Si", "4i", 0.3862, 0, 0.9237], ["Si", "4i", 0.4717, 0, 0.7704]], "relaxed_in": "r²SCAN", "starting_structure": "a calculated one from the Alexandria database"}, "ground_state": {"method": "r²SCAN", "program": "our DFT code", "energy_above_hull_meV_per_atom": 9, "magnetic_order": "none"}, "run_times": {"this_property": ["Our DFT code, r²SCAN single point with Bader charges (14 atoms, 432 k-points): 31 s on 16 vCPUs (AMD EPYC)."]}}